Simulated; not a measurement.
{"formula": "CoF2", "space_group": "Pa-3", "property": "orbital make-up of the electronic states", "method": {"name": "r²SCAN+U (U = 2.3 eV on Co), with Löwdin's projections of the states", "program": "our DFT code", "known_error": "In our tests on eleven compounds of Cr to Ni, VASP's U, which acts on other orbitals than our DFT code's, gave the d states 1 to 9 points more of the valence edge, in one made the lowest empty state another band's, and moved the d states' centre up by up to 0.4 eV and the anion's p down by up to 0.6 in the five where those were compared, while another choice of orbitals often changes a share by 10 to 60% of itself."}, "notes": ["Our DFT code projects the states on free atoms' orbitals, made orthogonal by Löwdin's method, and our own script averages over energy, so counts and shares are approximate.", "A shell's centre is the mean energy of the middle 80% of its filled states, over all its element's atoms, and its marks are the means around their 10% and 90% points. Its count includes its share of the bonds, so a formally empty shell has one too.", "What a shell has below the lowest energy that is counted, as in the 2s bands of N, O and F, is left out, so its count can be short.", "Energies are from the valence-band top, and states are counted down to −12 eV. A shell may have gaps between its marks, so its centre is a mean and needn't be a level. Weight in a distant band can pull a mark far out, and the centre too.", "The U lowers the filled states of the shell that it acts on and raises the empty ones, so these figures depend on its size.", "The shares of the highest filled and the lowest empty state are means over any states that are degenerate with them. Those within 0.3 eV can differ, since a flatter band nearby can outweigh that state.", "The rest of the states lies in shells that aren't named, such as most elements' outer s, or in no orbital, as between the atoms. Most metals' empty p shells aren't projected on, so their neighbours' counts and shares take in part of that weight.", "The remaining notes are on the crystal's structure and ground state.", "In our tests on five chlorides and bromides, the gap in r²SCAN with a U was up to 1.5 eV too narrow. We have tested no fluoride, whose gap may be several eV too narrow.", "r²SCAN+U can choose the wrong magnetic order, or give one to a crystal that really has none."], "caution": "The crystal's structure or ground state is in some doubt; see the notes after the results.", "values": {"filled_shells": {"Co 3d": {"electrons_per_atom": 7.1, "centre_eV": -2.12, "lower_mark_eV": -5.4, "upper_mark_eV": -0.1}, "F 2p": {"electrons_per_atom": 5.7, "centre_eV": -3.98, "lower_mark_eV": -5.8, "upper_mark_eV": -1.7}}, "shares_within_0.3_eV_of_the_valence_band_top_percent": {"Co 3d": 85, "F 2p": 14}, "shares_within_0.3_eV_of_the_conduction_band_bottom_percent": {"Co 3d": 96, "F 2p": 2, "the rest": 2}, "shares_of_the_highest_filled_state_percent": {"Co 3d": 83, "F 2p": 16, "the rest": 1}, "shares_of_the_lowest_empty_state_percent": {"Co 3d": 68, "F 2p": 1, "the rest": 31}}, "structure": {"cell": {"a": 5.052}, "sites": [["Co", "4a", 0, 0, 0], ["F", "8c", 0.3342, 0.3342, 0.3342]], "relaxed_in": "r²SCAN+U (U = 2.3 eV on Co)", "starting_structure": "a calculated one from the Materials Cloud three-dimensional crystals database, as copied in the data set Massive Atomic Diversity"}, "ground_state": {"method": "r²SCAN+U", "program": "our DFT code", "energy_above_hull_meV_per_atom": 25, "magnetic_order": "antiferromagnetic"}, "notes_on_the_results": {"notes": ["The remaining notes are on the crystal's structure and ground state.", "The crystal lies 25 meV per atom above another structure of this formula, a measured one (COD 2103614) in space group P4_2/mnm.", "The electrons with a U may settle in several states, and this is the lowest that a search found in this cell."]}, "run_times": {"this_property": ["Our DFT code, r²SCAN+U single point with density of states (12 atoms, 5×5×5 k-mesh, 11×11×11 k-mesh for the density of states, spin-polarised): 37 s on 16 vCPUs (AMD EPYC)."]}}